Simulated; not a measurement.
{"formula": "Ba3LaIr2O9", "space_group": "C2/c", "property": "surface energy and work function", "of": {"face": "(0 2 1)", "terminations": ["La, with Ba at 1.12 Å beneath it as cut", "BaO, with BaO at 0.56 Å and Ba2O6 at 1.55 Å beneath it as cut"]}, "method": {"name": "r²SCAN on a slab", "program": "dft", "known_error": "In our r²SCAN tests on four faces of Fe and Ni, work functions were 0.25 to 1.0 eV too low, and Fe's mean surface energy matched measurement; other magnets' are untested."}, "notes": ["The slab was started in the crystal's magnetic order, and no other was tried at the face.", "The surface stress is rough: in our test on one face of a metal, it went from 0.8 to 1.9 N/m with the mesh and the thickness.", "The cut isn't flat, but goes round some atoms.", "The slab's two sides differ, so its energy and stress are their means, and any pair of numbers is in the order of the terminations.", "The slab is bare and stoichiometric. A learned potential (PET-OMat) chose its cut and starting positions, from which r²SCAN relaxed it, with its middle held. A reconstruction may have been missed, and no other thickness was tried.", "The values leave out spin–orbit coupling.", "The remaining notes are on the crystal's structure and ground state.", "Without a U, r²SCAN can turn an insulating oxide or halide with moments into a metal.", "r²SCAN can give a metal moments that are too large, or that the real one lacks, and can choose the wrong order."], "caution": "The crystal's structure or ground state is in some doubt; see the notes after the results.", "values": {"mean_surface_energy_J_per_m2": 1.04, "work_function_eV": [2.15, 3.07], "mean_tensile_surface_stress_averaged_over_directions_N_per_m": 0.7, "outer_atoms_move_out_from_slab_middle_A": [{"La": -0.09}, {"O": -0.13, "Ba": -0.27}]}, "structure": {"cell": {"a": 5.97, "b": 10.305, "c": 15.022, "beta": 91.07}, "sites": [["Ba", "4e", 0, 0.0017, 0.25], ["Ba", "8f", 0.0047, 0.3338, 0.6022], ["La", "4a", 0, 0, 0], ["Ir", "8f", 0.0103, 0.3336, 0.1678], ["O", "4e", 0, 0.4923, 0.25], ["O", "8f", 0.0207, 0.1779, 0.0951], ["O", "8f", 0.2083, 0.4082, 0.415], ["O", "8f", 0.2386, 0.2569, 0.2564], ["O", "8f", 0.252, 0.4093, 0.1]], "relaxed_in": "r²SCAN", "starting_structure": "a calculated one from the Materials Project", "slab": {"atoms": 90, "thickness_A": 14.6, "surface_cell": {"a": 5.97, "b": 16.11, "gamma": 80.3}}}, "ground_state": {"method": "r²SCAN", "program": "dft", "energy_above_hull_meV_per_atom": 0, "magnetic_order": "ferromagnetic", "kind_of_order_is_decided_in_this_method": false}, "notes_on_the_results": {"notes": ["The cut breaks 22.2 Ba–O (2.76 to 3.18 Å), 4.2 La–O (2.33 to 2.34 Å) and 1.1 Ir–O (1.94 Å) bonds per nm², besides 1.1 Ba–O (3.46 Å) contacts, for the two new faces together.", "Another cut of this face gives 1.01 J/m², as the mean of its two sides.", "The remaining notes are on the crystal's structure and ground state.", "The magnetic order is undecided, since the lowest states are too close to rank with confidence."]}, "run_times": {"this_property": ["The learned potential PET-OMat, first guess at the structure, which DFT may not use (30 atoms): 10 s on 4 vCPUs (Intel Xeon).", "The learned potential PET-OMat, screening and relaxations of candidate slabs, 4 runs: from 3.0 min (at most 96 atoms, 1 face) to 13 min (at most 96 atoms, 12 faces) on 16 vCPUs (AMD EPYC), summing to 26 min.", "r²SCAN relaxation in a fixed cell, 4 runs (spin-polarised, cell with vacuum): from 4.4 min (60 atoms, 21 k-points, 6 steps) to 28 min (90 atoms, 21 k-points, 8 steps) on 16 vCPUs, summing to 50 min.", "r²SCAN single point, 7 runs (spin-polarised): from 2.5 min (60 atoms, 300 k-points) to 19 min (90 atoms, 40 k-points, cell with vacuum) on 16 vCPUs, summing to 51 min.", "Together these used 34 vCPU-hours.", "These runs were for 4 cuts of its faces together."]}}